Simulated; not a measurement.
{"formula": "CoPt3", "space_group": "Pm-3m", "property": "the elastic constants, and the bulk, shear and Young's moduli", "method": {"name": "small strains, starting from the crystal as relaxed in r²SCAN+D4", "program": "our DFT code", "run_in": "r²SCAN+D4", "as_run": ["Our DFT code strained the relaxed crystal, in r²SCAN+D4."], "in_general": "The cell is strained slightly along each independent direction, its atoms are relaxed, and the elastic constants are read from the stresses, in the ground state's own method and magnetic order. The moduli are Hill's means for a dense polycrystal at 0 K. They say how a perfect crystal gives at first, and nothing of when it yields or breaks. Our DFT code, VASP or ABINIT gives the forces and stresses, and our own scripts fit the constants to them. Outside our DFT code they also relax the atoms, and they correct VASP's stress for its cutoff."}, "notes": ["Our DFT code strained the relaxed crystal, in r²SCAN+D4."], "structure": {"cell": {"a": 3.86}, "sites": [["Co", "1a", 0, 0, 0], ["Pt", "3c", 0, 0.5, 0.5]], "relaxed_in": "r²SCAN+D4", "starting_structure": "a measured one from the Crystallography Open Database"}, "values": {"bulk_modulus_in_GPa": 250, "shear_modulus_in_GPa": 100, "Young's_modulus_in_GPa": 264}, "notes_on_the_results": {"notes": ["Elastic constants in GPa (atoms relaxed under strains of about 2%): C₁₁ = 348, C₁₂ = 201, C₄₄ = 122.", "A polycrystal, by Hill's mean: bulk modulus 250 GPa, shear modulus 99.7 GPa, Young's modulus 264 GPa, Poisson's ratio 0.32.", "A scan of these strained cells with the program dftd4 found no sharp step in D4."]}, "run_times": {"this_calculation": ["Our DFT code, r²SCAN+D4 relaxation in a fixed cell for the elastic constants, 3 runs (4 atoms, 19×19×19 k-mesh, spin-polarised, 1 step): 19 s to 1.7 min each on 16 vCPUs (Intel Xeon), summing to 3.5 min.", "dftd4, D4 dispersion coefficients under strain (4 atoms): 1 s on 4 vCPUs (AMD EPYC).", "Together these used 55 vCPU-minutes."]}}